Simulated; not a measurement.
{"formula": "Ge3AsP2", "space_group": "C2/m", "property": "large polarons", "method": {"name": "r²SCAN+rVV10, by Fröhlich's model and Feynman's solution of it, from the band masses, the Born charges and the vibrations at Γ, with the response to a field in r²SCAN", "program": "dft", "known_error": "In our tests on six simple semiconductors and halides, the electrons' coupling lay within 20% of the value that follows from measurements in five (listed by Devreese, arXiv:cond-mat/0004497) and was half of it in CuCl (whose measured phonon we took from memory), and holes, edges of d or f bands and compounds of Pb, Bi or Po weren't tested."}, "notes": ["Spin–orbit coupling is left out. Where an edge is made of the levels of As, other than s levels, it can change that carrier's mass severalfold, and the other values change with the mass.", "Masses are in electron masses, at the polar phonons' energy from each band edge, and α is the Fröhlich coupling. The model leaves out short-range forces, which can trap a carrier whatever its α.", "Here k is in the reciprocal vectors of the cell that is given."], "caution": "Some of these results are doubtful; see the notes after them.", "structure": {"cell": {"a": 15.792, "b": 3.677, "c": 9.457, "beta": 103.54}, "sites": [["Ge", "4i", 0.0686, 0, 0.0932], ["Ge", "4i", 0.2584, 0, 0.7122], ["Ge", "4i", 0.3699, 0, 0.5701], ["As", "4i", 0.032, 0, 0.3353], ["P", "4i", 0.3371, 0, 0.3158], ["P", "4i", 0.346, 0, 0.9484]], "relaxed_in": "r²SCAN+rVV10", "starting_structure": "a calculated one, made by putting other elements into a structure from the Materials Project or the Crystallography Open Database and relaxing it with the learned potential PET-OMat"}, "values": {"electron_frohlich_coupling": 0.082, "electron_polaron_binding_meV": 2.8, "electron_polaron_mass_m_e": 0.4, "hole_frohlich_coupling": 0.109, "hole_polaron_binding_meV": 3.7, "hole_polaron_mass_m_e": 0.37, "mean_longitudinal_polar_phonon_meV": 34}, "ground_state": {"method": "r²SCAN+rVV10", "program": "dft", "energy_above_hull_meV_per_atom": 1, "magnetic_order": "none"}, "notes_on_the_results": {"notes": ["ε∞ is 11.49 and ε₀ is 12.4, and 1/ε∞ − 1/ε₀, as a mean over directions, is 0.00640. The longitudinal polar modes that screen most lie between 18 and 47 meV.", "Electrons, at a point near k = (1, 0.47, −0.5): the conductivity mass is 0.39, and α uses ⟨√m⟩² = 0.41. Summed over the polar modes, α is 0.08, and with a mean phonon of 33 meV the length √(ħ/2mω) is 16.7 Å. The polaron is bound by 2.8 meV, and its mass is 0.40. Another valley at a point near k = (0.91, 0, −0.34), 0.12 eV further from the gap, is left out.", "Holes, at the zone-boundary point k = (1, 0, −0.5): the conductivity mass is 0.36, and α uses ⟨√m⟩² = 0.60. Summed over the polar modes, α is 0.11, and with a mean phonon of 34 meV the length √(ħ/2mω) is 13.7 Å. The polaron is bound by 3.7 meV, and its mass is 0.37. With the band's anisotropy, the coupling is taken to add to the polaron's mass as α = 0.18 would in a round band. By direction and band, the masses run from about 0.12 to 2.7 or more, so one mass stands for them only roughly.", "With so narrow a calculated gap, ε∞ and a light band's mass can be far off, and the polarons' values with them.", "The remaining notes are on the crystal's structure and ground state.", "At its size, the gap in r²SCAN+rVV10 is typically 20 to 40% too narrow, by our tests, and can be under half the real one."]}, "run_times": {"this_property": ["r²SCAN+rVV10 finite-difference Γ-point phonons with their ground state (12 atoms, 108 k-points): 2.0 min on 16 vCPUs (AMD EPYC).", "r²SCAN DFPT permittivity and Born charges with their ground state (12 atoms, 108 k-points, 525-point k-mesh for the density and further k-points of its own for the field's response): 3.0 min on 16 vCPUs (AMD EPYC).", "r²SCAN+rVV10 single point with band energies, 5 runs (12 atoms, 108 k-points): from 7 s (bands at 20 k-points) to 16 s (bands at 196 k-points) on 16 vCPUs (AMD EPYC), summing to 49 s.", "Together these used 94 vCPU-minutes."]}}